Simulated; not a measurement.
{"material": "amorphous SiO₂/largely crystalline HfO₂ with an oxide layer of 50% Na and 50% Tc, at 10.9×10¹⁴ cations/cm²", "family": "thinner and thicker dipole layers between amorphous silica and largely crystalline hafnia", "design": {"dopant": "Na", "codopant": "Tc", "share": 50, "cations": 12}, "added_cations_1e14_per_cm2": {"Na": 5.44, "Tc": 5.44}, "method": "Learned potentials made this structure. NEP89 quenched the two films, and PET-MAD relaxed them, and then, with every mass set to 25 u, melted the middle of the stack at 5000 K, held it at 3200 K for 4.5 ps, cooled it to 1400 K in 9 ps and then to 100 K, and relaxed it. r²SCAN at 500 eV (PAW, Γ point, dipole correction) then relaxed it for up to 12 steps, towards 0.12 eV/Å. Atoms tagged 0 stayed where the potentials put them, and those tagged 2 moved as one body. The undoped stacks' and crystalline oxides' values were calculated beforehand in the DFT code, with the same PAW files. A threshold shift is the vacuum step of a blank, which is the same stack with a layer of HfO₂, less this stack's. In trials with Tc alone, at eight cations a cell, no chain of bonds joined the silica to the hafnia in 8 of 11 cells. The shift of such a cell is that of two separate faces with the oxide between them, and not of a bonded gate stack. The blank's layer has as many cations as this one. What HSE06 adds to the blank is taken from a blank with eight. No cell was tested for whether bonds still join the silica to the hafnia.", "check_against_measurements": "At this dose the method failed its check. With La, Al and Y, mean shifts from the blank were 0.37 V off, where predicting no shift gives 0.29, though the three came out in the measured order. From the stack with no layer, which wasn't the check's zero, they were 0.20 V off. The measured values were interpolated or scaled from other doses, and the other elements and quantities are unchecked at this one. No measured shift was compared for Na. No measured shift was compared for Tc.", "limits": "There is no silicon channel, gate metal or fixed charge, and the layer was put at the interface by hand. The potentials have no explicit long-range electrostatics. PET-MAD's energies favour large dipoles more than r²SCAN's do, so it probably exaggerates differences between layers. The slab's free faces can set its gap. The melt's height is fixed by an assumed volume for each oxide, which the added thickness mostly repeats.", "note": "This is one small glass. Its step scatters from glass to glass by 0.6 to 1.2 V, depending on the layer, so only the mean of many is a prediction. A state's shares are as the DFT code divides it among the atoms, and another division would give other shares.", "zero_of_the_shifts": "The blank only adds HfO₂ to HfO₂, which should shift nothing, yet its vacuum step lies 0.41 ± 0.05 V from that of the stack with no layer, for an unknown cause. So the zero of these shifts is unsure by about that much, and those from the blank were mostly more negative than the measured ones.", "r2SCAN": {"vacuum_step_hafnia_less_silica_eV": -1.491, "slab_gap_eV": 1.495, "highest_filled_state_shares": {"Si": 0.06, "O": 0.93, "Hf": 0.0, "Tc": 0.0, "Na": 0.01}, "lowest_empty_state_shares": {"Si": 0.0, "O": 0.49, "Hf": 0.02, "Tc": 0.49, "Na": 0.0}, "threshold_shift_V": 0.038, "largest_force_left_eV_per_angstrom": 0.684, "dopants": {"Na": {"effective_coordination_number": 4.03, "oxygen_bond_angstrom": 2.364, "share_of_its_oxygens_on_Si": 0.48, "share_of_its_oxygens_on_Hf": 0.3}, "Tc": {"effective_coordination_number": 3.88, "oxygen_bond_angstrom": 1.711, "share_of_its_oxygens_on_Si": 0.08, "share_of_its_oxygens_on_Hf": 0.29}}, "Si_O_Si_bridges": 43, "oxygens_on_one_Si": 10, "O_O_bonds": 0}, "structure_from_the_learned_potentials": {"cell_angstrom": [10.5, 10.5, 32.0], "elements": "Si O O O O Si O Si O O O O O O O O Si O O O O Si Si O Si Si Si Si O O O O O O O O O Si O O O Si Si O O O Si O Si Si Si Si O O Si O O O O O O O Si Si O O Si Si O Si O O O O O O O Hf O O O O O O Hf Hf Hf Hf Hf Hf Hf O O Hf Hf Hf Hf Hf Hf Hf Hf Hf Hf O O O O O Hf O O O Hf O O Hf O O O O O O O O O O O O O Hf O O Hf O O O O O Hf O O O O O O O O O O Tc Na Na O O Tc O Na Tc O Na O O Na O O Tc O O O O O Tc O O O O O Na Tc O", "tags": "000001100110010111111111100010001000000110111110011101001001010011111110221112121112121112222121111112212212211121221112221222122211222211122112111111111111111111111111111111111111", "positions_angstrom": [[9.438, 1.567, 7.259], [3.667, 6.087, 7.419], [10.252, 8.343, 5.639], [7.912, 2.169, 7.412], [0.241, 3.894, 8.54], [10.195, 9.253, 11.702], [10.12, 2.607, 16.761], [0.986, 3.529, 7.167], [6.335, 0.138, 7.174], [7.006, 5.633, 11.362], [0.994, 8.963, 12.632], [3.45, 8.221, 8.942], [4.907, 9.695, 5.282], [1.424, 2.205, 10.642], [9.073, 8.654, 8.138], [2.232, 4.242, 12.133], [1.585, 5.694, 11.871], [5.171, 0.922, 11.408], [0.852, 5.559, 10.45], [2.311, 7.862, 14.683], [2.61, 6.972, 12.042], [6.294, 6.985, 10.746], [7.283, 2.271, 13.714], [0.62, 6.262, 13.084], [10.127, 4.953, 9.598], [6.342, 1.71, 7.529], [2.511, 9.424, 8.352], [1.383, 8.343, 5.842], [8.12, 0.992, 13.373], [2.467, 2.821, 7.289], [5.47, 8.047, 7.222], [5.261, 2.635, 6.713], [6.609, 3.144, 10.726], [9.355, 0.16, 6.478], [1.267, 4.969, 6.493], [10.402, 2.577, 6.403], [9.43, 6.233, 8.879], [3.481, 10.419, 5.694], [10.253, 1.352, 8.653], [1.859, 10.341, 9.499], [5.367, 6.54, 9.422], [2.72, 5.62, 6.172], [3.96, 5.504, 19.165], [9.083, 4.156, 10.585], [5.702, 1.643, 8.984], [5.546, 7.785, 11.843], [2.702, 2.848, 11.474], [7.583, 8.795, 5.893], [6.082, 9.27, 6.358], [5.355, 2.2, 10.423], [1.631, 7.589, 13.304], [9.003, 7.701, 9.414], [2.229, 6.995, 5.408], [10.327, 0.268, 11.077], [9.071, 9.065, 6.55], [2.196, 9.582, 5.123], [3.168, 1.923, 12.702], [1.453, 8.596, 7.448], [3.56, 4.339, 5.506], [7.547, 7.787, 10.043], [3.37, 10.364, 7.334], [10.124, 8.213, 10.474], [4.518, 7.212, 8.231], [3.714, 2.834, 6.192], [8.864, 9.194, 12.577], [7.908, 3.551, 12.859], [4.573, 1.079, 12.956], [7.638, 4.182, 11.38], [6.835, 9.364, 14.742], [0.714, 0.941, 9.898], [3.95, 3.035, 10.45], [3.457, 1.497, 5.263], [0.292, 9.758, 24.85], [3.796, 1.984, 25.058], [2.044, 8.545, 23.333], [9.036, 8.982, 23.172], [0.488, 8.316, 21.247], [7.295, 0.512, 26.439], [5.29, 0.356, 22.383], [7.291, 9.758, 24.852], [5.672, 5.811, 22.335], [5.546, 3.368, 23.224], [7.246, 3.451, 21.217], [5.543, 6.919, 26.87], [7.306, 4.703, 22.786], [3.794, 0.51, 26.438], [1.994, 7.117, 20.645], [7.182, 9.652, 22.633], [3.779, 9.532, 22.788], [2.043, 8.349, 25.335], [9.044, 3.102, 25.354], [9.042, 4.476, 26.824], [2.045, 1.662, 26.874], [0.254, 4.835, 22.774], [5.544, 8.349, 25.334], [0.431, 9.645, 22.684], [3.681, 2.104, 18.383], [5.713, 2.035, 21.377], [5.483, 7.296, 20.93], [3.767, 4.536, 22.644], [1.869, 2.051, 21.485], [7.293, 5.769, 26.449], [3.793, 5.769, 26.448], [10.48, 1.002, 21.945], [9.043, 6.918, 26.87], [5.542, 9.723, 26.801], [8.987, 5.756, 22.457], [2.041, 4.476, 26.823], [5.545, 3.101, 25.355], [5.548, 8.472, 23.228], [5.303, 8.928, 19.357], [2.341, 0.356, 22.383], [0.293, 5.768, 26.448], [3.889, 0.13, 17.507], [3.792, 4.509, 24.869], [0.294, 0.512, 26.438], [2.034, 3.398, 23.227], [0.738, 2.162, 14.291], [0.981, 10.16, 16.982], [0.292, 4.51, 24.868], [5.543, 4.477, 26.823], [7.294, 4.511, 24.868], [9.195, 3.232, 19.431], [0.294, 1.987, 25.059], [9.046, 9.721, 26.802], [2.042, 6.918, 26.868], [10.119, 0.269, 19.361], [3.794, 7.232, 25.053], [0.292, 7.232, 25.051], [9.044, 8.348, 25.335], [9.698, 5.303, 17.701], [2.24, 1.628, 19.621], [2.045, 3.101, 25.354], [9.044, 1.661, 26.876], [7.293, 7.232, 25.052], [7.296, 1.987, 25.06], [3.796, 2.905, 21.466], [5.234, 1.633, 19.54], [9.052, 2.303, 21.346], [5.546, 1.661, 26.877], [2.045, 9.724, 26.803], [1.868, 5.924, 22.447], [3.587, 5.479, 20.794], [3.789, 9.757, 24.85], [2.426, 2.134, 16.561], [4.996, 8.233, 16.654], [9.02, 3.246, 23.177], [1.238, 4.538, 15.653], [9.156, 8.021, 14.895], [6.373, 3.534, 16.431], [3.806, 8.991, 11.426], [2.601, 10.103, 15.256], [1.956, 8.999, 19.296], [9.997, 8.21, 18.304], [8.487, 9.499, 14.413], [0.223, 5.843, 20.137], [1.783, 6.649, 16.514], [10.356, 4.496, 19.014], [7.13, 3.863, 17.88], [9.078, 7.415, 20.61], [2.718, 6.489, 18.756], [3.679, 8.148, 21.277], [9.916, 2.109, 12.481], [5.74, 4.958, 15.8], [7.637, 0.881, 21.616], [5.239, 9.515, 17.736], [5.661, 2.129, 13.638], [5.416, 6.237, 19.251], [7.153, 8.311, 21.167], [3.998, 4.082, 18.453], [6.692, 10.273, 17.379], [0.504, 9.577, 18.51], [0.372, 3.498, 21.245], [4.214, 10.222, 13.636], [1.324, 3.867, 18.49], [9.23, 0.054, 15.494], [5.127, 2.378, 16.68], [5.003, 8.104, 14.035], [1.001, 2.861, 15.827], [7.565, 2.816, 15.28]]}, "structure_after_r2SCAN": {"cell_angstrom": [10.5, 10.5, 32.0], "elements": "Si O O O O Si O Si O O O O O O O O Si O O O O Si Si O Si Si Si Si O O O O O O O O O Si O O O Si Si O O O Si O Si Si Si Si O O Si O O O O O O O Si Si O O Si Si O Si O O O O O O O Hf O O O O O O Hf Hf Hf Hf Hf Hf Hf O O Hf Hf Hf Hf Hf Hf Hf Hf Hf Hf O O O O O Hf O O O Hf O O Hf O O O O O O O O O O O O O Hf O O Hf O O O O O Hf O O O O O O O O O O Tc Na Na O O Tc O Na Tc O Na O O Na O O Tc O O O O O Tc O O O O O Na Tc O", "tags": "000001100110010111111111100010001000000110111110011101001001010011111110221112121112121112222121111112212212211121221112221222122211222211122112111111111111111111111111111111111111", "positions_angstrom": [[9.438, 1.567, 7.259], [3.667, 6.087, 7.419], [10.252, 8.343, 5.639], [7.912, 2.169, 7.412], [0.241, 3.894, 8.54], [10.122, 9.287, 11.764], [9.932, 2.719, 16.516], [0.986, 3.529, 7.167], [6.335, 0.138, 7.174], [7.039, 5.68, 11.345], [0.922, 8.953, 12.678], [3.45, 8.221, 8.942], [4.907, 9.695, 5.282], [1.412, 2.223, 10.621], [9.073, 8.654, 8.138], [2.325, 4.283, 12.064], [1.622, 5.708, 11.826], [5.232, 0.97, 11.428], [0.834, 5.555, 10.445], [2.512, 7.858, 14.535], [2.587, 7.039, 11.9], [6.276, 6.996, 10.72], [7.206, 2.41, 13.821], [0.719, 6.235, 13.101], [10.117, 4.948, 9.595], [6.342, 1.71, 7.529], [2.511, 9.424, 8.352], [1.383, 8.343, 5.842], [8.109, 1.14, 13.661], [2.467, 2.821, 7.289], [5.47, 8.047, 7.222], [5.261, 2.635, 6.713], [6.589, 3.209, 10.7], [9.355, 0.16, 6.478], [1.267, 4.969, 6.493], [10.402, 2.577, 6.403], [9.43, 6.233, 8.879], [3.481, 10.419, 5.694], [10.253, 1.352, 8.653], [1.856, 10.341, 9.5], [5.347, 6.511, 9.416], [2.72, 5.62, 6.172], [3.563, 5.352, 19.313], [9.077, 4.15, 10.587], [5.731, 1.627, 8.991], [5.532, 7.796, 11.821], [2.706, 2.858, 11.423], [7.583, 8.795, 5.893], [6.082, 9.27, 6.358], [5.371, 2.221, 10.407], [1.687, 7.6, 13.236], [8.972, 7.701, 9.414], [2.229, 6.995, 5.408], [10.325, 0.276, 11.084], [9.071, 9.065, 6.55], [2.196, 9.582, 5.123], [3.165, 1.926, 12.646], [1.453, 8.596, 7.448], [3.56, 4.339, 5.506], [7.489, 7.804, 9.969], [3.37, 10.364, 7.334], [10.005, 8.217, 10.56], [4.518, 7.212, 8.231], [3.714, 2.834, 6.192], [8.821, 9.403, 12.681], [7.857, 3.596, 12.864], [4.572, 1.114, 12.946], [7.63, 4.216, 11.374], [6.721, 9.487, 14.832], [0.709, 0.942, 9.9], [3.945, 3.008, 10.384], [3.457, 1.497, 5.263], [-0.167, 9.648, 24.952], [3.338, 1.874, 25.16], [1.583, 8.439, 23.435], [8.587, 8.883, 23.283], [0.044, 8.173, 21.347], [6.836, 0.401, 26.54], [4.842, 0.22, 22.498], [6.832, 9.647, 24.953], [5.203, 5.677, 22.468], [5.114, 3.236, 23.342], [6.799, 3.34, 21.32], [5.084, 6.808, 26.971], [6.852, 4.586, 22.888], [3.336, 0.4, 26.539], [1.557, 6.978, 20.715], [6.736, 9.544, 22.742], [3.304, 9.424, 22.888], [1.584, 8.239, 25.436], [8.585, 2.992, 25.456], [8.583, 4.366, 26.925], [1.586, 1.551, 26.976], [-0.182, 4.698, 22.871], [5.085, 8.238, 25.436], [-0.028, 9.52, 22.739], [3.401, 1.958, 18.443], [5.286, 1.905, 21.514], [5.054, 7.209, 21.107], [3.302, 4.388, 22.749], [1.434, 1.911, 21.506], [6.834, 5.658, 26.55], [3.334, 5.658, 26.55], [10.022, 0.807, 21.786], [8.584, 6.807, 26.971], [5.083, 9.612, 26.903], [8.536, 5.609, 22.551], [1.582, 4.366, 26.925], [5.086, 2.99, 25.457], [5.088, 8.345, 23.32], [4.837, 8.786, 19.487], [1.863, 0.252, 22.495], [-0.166, 5.657, 26.549], [3.727, 0.018, 17.509], [3.332, 4.398, 24.971], [-0.165, 0.401, 26.539], [1.559, 3.262, 23.319], [0.814, 2.427, 14.178], [0.936, 9.293, 16.725], [-0.167, 4.399, 24.969], [5.084, 4.366, 26.924], [6.835, 4.4, 24.97], [8.728, 3.129, 19.493], [-0.165, 1.876, 25.16], [8.587, 9.611, 26.904], [1.583, 6.807, 26.969], [10.067, 0.239, 18.743], [3.335, 7.122, 25.154], [-0.166, 7.121, 25.152], [8.585, 8.237, 25.436], [9.329, 5.146, 17.737], [1.981, 1.474, 19.698], [1.586, 2.99, 25.456], [8.586, 1.55, 26.978], [6.834, 7.121, 25.153], [6.836, 1.876, 25.162], [3.366, 2.752, 21.613], [4.892, 1.502, 19.665], [8.605, 2.209, 21.432], [5.087, 1.55, 26.978], [1.586, 9.613, 26.904], [1.406, 5.803, 22.566], [3.076, 5.284, 20.903], [3.33, 9.646, 24.951], [2.162, 1.982, 16.623], [4.728, 8.017, 16.801], [8.586, 3.1, 23.28], [1.348, 4.597, 15.853], [8.977, 8.047, 14.889], [5.963, 3.678, 16.406], [3.846, 9.052, 11.386], [2.568, 10.089, 15.189], [1.526, 8.778, 19.381], [9.53, 8.034, 18.382], [8.387, 9.592, 14.543], [-0.195, 5.71, 20.198], [2.213, 6.748, 16.464], [9.935, 4.362, 19.076], [6.631, 4.36, 17.773], [8.639, 7.335, 20.549], [2.364, 6.356, 18.847], [3.224, 8.006, 21.404], [9.829, 2.103, 12.507], [5.04, 4.845, 15.647], [7.201, 0.783, 21.768], [4.975, 9.319, 17.862], [5.598, 2.191, 13.678], [5.011, 6.083, 19.481], [6.732, 8.209, 21.28], [3.63, 3.945, 18.569], [6.492, 9.965, 17.624], [0.231, 9.246, 18.293], [-0.068, 3.368, 21.313], [4.213, 10.247, 13.602], [0.886, 3.667, 18.603], [9.142, 0.017, 15.729], [4.991, 2.344, 16.833], [4.957, 8.116, 13.993], [0.93, 2.95, 15.799], [7.312, 3.141, 15.334]]}, "run_times": ["melt and quench of 2 cells with the learned potential PET-MAD, 64 runs (180 atoms): 3,535 to 6,091 s each on 4 vCPUs (AMD EPYC).", "r²SCAN relaxation, 128 runs (180 atoms): 208 to 1,401 s each on 16 vCPUs (AMD EPYC, Intel Xeon).", "HSE06 single point (180 atoms): 2,008 s on 16 vCPUs (AMD EPYC)."]}